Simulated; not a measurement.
{"formula": "CsPTeO5", "space_group": "P-1", "property": "refractive index and optical absorption", "method": {"name": "r²SCAN by independent particles, moved to HSE06's gap, without excitons, local fields, phonons or spin–orbit coupling", "program": "dft", "known_error": "In our tests on 54 crystals with direct gaps over 1.2 eV, it missed the refractive index measured below the gap by 3% on average, while Abbe numbers were about a quarter too high, and absorption near the edge was often only half the measured."}, "notes": ["If p, d or f levels of Te form a band edge, spin–orbit coupling mixes them, which can brighten a weak or forbidden transition, though not one that parity forbids, and can shrink the spread between polarisations.", "Coordinates of k are in the reciprocal axes of the conventional cell.", "The remaining notes are on the crystal's structure and ground state.", "The gap in r²SCAN is typically 20 to 30% too narrow, by our tests."], "caution": "Some of these results are doubtful; see the notes after them.", "values": {"refractive_index_at_long_wavelengths": 1.74, "electronic_permittivity": 3.03, "refractive_index_at_589_nm": 1.77, "refractive_index_at_589_nm_by_polarisation": {"at 42° from b": 1.68, "at 19° from a": 1.79, "at 45° from c": 1.83}, "birefringence_at_long_wavelengths": 0.131, "birefringence_at_589_nm": 0.147, "abbe_number": 37, "onset_of_direct_absorption_at_1_per_μm_eV": 5.48, "onset_above_band_gap_eV": 0.15, "onset_of_direct_absorption_at_10_per_μm_eV": 5.62, "direct_absorption_at_589_nm_per_μm": 0, "efficiency_of_an_ideal_solar_cell_0.5_μm_thick_by_direct_absorption_percent": 0.0}, "structure": {"cell": {"a": 6.576, "b": 7.312, "c": 7.585, "alpha": 103.03, "beta": 114.08, "gamma": 106.83}, "sites": [["Cs", "2i", 0.187, 0.0351, 0.3263], ["P", "2i", 0.3217, 0.5119, 0.1707], ["Te", "2i", 0.1806, 0.5841, 0.7502], ["O", "2i", 0.0424, 0.6716, 0.4791], ["O", "2i", 0.1059, 0.3907, 0.1966], ["O", "2i", 0.2288, 0.4088, 0.9282], ["O", "2i", 0.3992, 0.7407, 0.2386], ["O", "2i", 0.471, 0.5508, 0.7107]], "relaxed_in": "r²SCAN", "starting_structure": "a guess, made by putting other elements into another crystal's structure, and relaxing or resizing it with learned potentials"}, "ground_state": {"method": "r²SCAN", "program": "dft", "energy_above_hull_meV_per_atom": 0, "magnetic_order": "none"}, "notes_on_the_results": {"notes": ["Every transition is moved up by 0.84 eV, which makes the least direct gap 5.48 eV, as in HSE06. The band gap in HSE06 is 5.33 eV, and without phonons nothing is absorbed between the two.", "The transition across r²SCAN's least direct gap, at a point near k = (−0.36, 0.36, 0.5), is weak: its Kane energy 2|p|²/m is 0.67 eV, as a mean over polarisations. The first transition at that point whose mean Kane energy is 1 eV or more lies 0.69 eV higher.", "Some polarisation reaches 1 per μm at 5.48 eV, and at 5.63 eV all of them do, a spread of 0.14 eV. The first polarisation lies at 33° from c and the last at 46° from b, 84° apart.", "Up to 12 eV, the mean ε₂, smoothed by 0.1 eV, has a peak of 3.2 at 7.5 eV.", "Spin–orbit coupling, which is left out, narrows the least direct gap by 0.05 eV, and may move the onsets by as much.", "The onsets share the error of HSE06's gap. In our tests on crystals other than halides to which it gave 4 to 6 eV, HSE06 missed 14 measured band gaps by 0.4 eV on average, nearly always too narrow, and 28 edges of absorption by as much, either way."]}, "run_times": {"this_property": ["HSE06 single point with band energies (16 atoms, 3×3×3 k-mesh, bands at 10 k-points): 17 s on 16 vCPUs (AMD EPYC).", "r²SCAN single point with independent-particle optics (16 atoms, 64 k-points, 118 bands, k·p interpolation between the k-points): 41 s on 4 vCPUs (AMD EPYC).", "r²SCAN single point with independent-particle optics (16 atoms, 64 k-points, 1 k-point for the optics, 35 empty bands): 8 s on 16 vCPUs (AMD EPYC).", "Together these used 9.4 vCPU-minutes."]}}